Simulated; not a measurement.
{"step": "SiH3CH3* → SiH2CH3* + H*", "face": "NiSi(111)", "about": "Part of a network of reactions for the thermal atomic layer deposition of NiSi on itself. The slab was cut from the crystal at rev-vdW-DF2's lattice (a = 5.156, b = 3.364, c = 5.600 Å), and is 8.2 Å thick, with its lowest 57% of atoms held and Ni and Si outermost. In rev-vdW-DF2 it had the lowest surface energy, by only 1 to 3%, of 39 endings of 9 low-index faces that aren't polar, each in its smallest cell, at chemical potentials midway between those of the film's equilibria with its two neighbouring solids. In rev-vdW-DF2's tests of this slab with Cl, CO and an adatom, a finer k-mesh than the energies' moved an energy of adsorption by up to 0.01 eV (0.8%), a wider cell (where the site was the same) by 0.009 eV (0.7%), and more held layers by 0.03 eV (2.3%), where the percentages are of those energies' mean size.", "method": "Plane-wave PAW DFT in our DFT code. rev-vdW-DF2 made the structures and vibrations, from starts that learned potentials proposed, and r²SCAN+rVV10, optB88-vdW and RPBE are single points on those structures. optB88-vdW is close kin to rev-vdW-DF2, so their agreement shows little, and RPBE has no dispersion, so it binds large fragments too weakly. A star marks what is adsorbed. Each fragment is alone in its cell on a clean face, where a film that grows is crowded and rough. Energies are electronic, with no zero-point energy unless they say so. The slab is Ni42Si48, with its lowest 51 atoms held, in a cell of 1.16 nm² by 25 Å, with a dipole correction. Its k-mesh is 2×2 shifted for structures and 3×3 shifted for energies, which are extrapolated from a Gaussian smearing of 0.2 eV. Each energy had a search for lower electronic states. rev-vdW-DF2's also tested for a magnet, and the other methods have spin only where it found one. Wavenumbers are with the slab held still, so by the reduced mass the stretch of a bond to one of its atoms is too low, by up to about half where that atom is much the lighter. Reactants and products are each at their lowest found, and apart, from runs that aren't among those timed here. For a metal complex that any cycle doses, a whole silane, H2, O2, O3 and N2O, that is only among the forms in which it lands from the gas. Free molecules and solids were relaxed in rev-vdW-DF2 too, in cells and meshes of their own, and each method has one cutoff for them and the slab. Atoms count as bonded within 1.22 times the sum of their covalent radii plus 0.1 Å, and hollows of different stacking aren't told apart.", "search": "The learned potential PET-MAD began 18 scans and 40 guesses with the bonds half made, and refined the lowest, which it also tried at 24 other places. Another learned potential climbed from 32 copies of the lowest tops. DFT tried 5 of the lowest paths, and a lower one may exist. Moves between sites and conformers are taken to be faster than the step. One calculator jumped between all these structures, which is the likely cause of any warning on its trajectory's energy.", "known_errors": ["Against 15 barriers of small molecules on Ru, Rh, Ir and NiAl, derived from measurements (three are those of functionals that match molecular beams, one of them RPBE), the mean absolute error was 0.41 eV (46% of the mean size) in rev-vdW-DF2, 0.50 (55%) in r²SCAN+rVV10, 0.35 (39%) in optB88-vdW and 0.16 (18%) in RPBE. On average rev-vdW-DF2 put the 7 from the gas 0.56 eV (77%) too low, the 5 splittings on the surface 0.29 eV (31%) too low and the 3 recombinations 0.28 eV (22%) too high. In rev-vdW-DF2, 29 differences between them of over 0.2 eV (0.87 on average) were 58% off, and 86% had the right sign. So rev-vdW-DF2 missed our pass mark (0.2 eV and 25%, with differences under 50% off and 85% right in sign). RPBE met it. Trends between faces are barely tested. No measured case had a halogen, a precursor or a large ligand, or was on Mo or a silicide.", "A random 162 steps were searched again on PET-MAD alone, about three times as hard and from another seed. In rev-vdW-DF2 its top was over 0.1 eV lower (about 14% of a typical barrier) in 24, and that much higher in 11. Only 10 of the lower ones were converged saddles that lead to the products, and those were at most 0.5 eV lower.", "As a test of the program alone, VASP made r²SCAN+rVV10 single points on the same structures for 1099 steps of smaller fragments without spin. Its barriers differed from our DFT code's by a mean 0.004 eV (0.6% of their mean size), and by at most 0.03."], "outcome": "The top is a saddle that was converged on DFT's forces, with a negative curvature along its mode. DFT relaxations from its two sides gave the structures before and after it. Those could stop at 0.05 eV/Å, so either may be a shelf and no true minimum.", "top_above_the_reactants_eV": {"rev-vdW-DF2": 0.18, "r²SCAN+rVV10": 0.12, "optB88-vdW": 0.28, "RPBE": 0.33, "range": "0.21 eV, 92% of their mean size (0.16 eV without RPBE)"}, "top_above_the_free_molecule_eV": {"rev-vdW-DF2": -0.2, "r²SCAN+rVV10": -0.3, "optB88-vdW": -0.13, "RPBE": 0.48, "range": "0.78 eV, 281% of their mean size (0.17 eV without RPBE)", "signs": "differ, but only by RPBE's"}, "reaction_energy_eV": {"rev-vdW-DF2": -1.2, "r²SCAN+rVV10": -1.39, "optB88-vdW": -1.19, "RPBE": -1.16, "range": "0.23 eV, 19% of their mean size (0.20 eV without RPBE)", "signs": "agree"}, "rates": {"about": "By transition-state theory, at kT/h over the highest in free energy of the top and the two sides, with no tunnelling, diffusion or count of equivalent paths. Where two fragments meet, a constant is per site, and is to be multiplied by both coverages. The adsorbate's atoms vibrate harmonically on a rigid slab, with imaginary modes and those under 50 cm⁻¹ raised to that, which understates the entropy of what is loosely bound.", "°C": [200, 300, 400], "forward": {"rev-vdW-DF2_zero_point_change_to_the_top_eV": -0.01, "rev-vdW-DF2_prefactor_over_the_top_at_300_°C_per_s": "4.3e+11", "log10_rate_constant_per_s": {"rev-vdW-DF2": [9.9, 10.2, 10.4], "r²SCAN+rVV10": [10.5, 10.7, 10.9], "optB88-vdW": [8.8, 9.3, 9.6], "RPBE": [8.3, 8.9, 9.3], "range": [2.2, 1.8, 1.6], "range_without_RPBE": [1.7, 1.4, 1.3]}}, "backward": {"rev-vdW-DF2_zero_point_change_to_the_top_eV": -0.03, "rev-vdW-DF2_prefactor_over_the_top_at_300_°C_per_s": "4.8e+12", "log10_rate_constant_per_s": {"rev-vdW-DF2": [-1.7, 0.8, 2.6], "r²SCAN+rVV10": [-3.1, -0.3, 1.6], "optB88-vdW": [-2.8, -0.1, 1.9], "RPBE": [-2.8, -0.1, 1.8], "range": [1.4, 1.1, 1.0], "range_without_RPBE": [1.4, 1.1, 1.0]}}, "from_the_gas": {"about": "Of an ideal gas that is trapped at every collision, and then either leaves or takes this step, on 15 sites a nm².", "collisions_per_site_and_s_at_10_Pa": [12000.0, 11000.0, 10000.0], "log10_chance_per_collision": {"rev-vdW-DF2": [-1.3, -1.5, -1.7], "r²SCAN+rVV10": [-0.4, -0.7, -0.9], "optB88-vdW": [-2.0, -2.1, -2.2], "RPBE": [-8.4, -7.4, -6.7], "range": [8.0, 6.7, 5.8], "range_without_RPBE": [1.6, 1.4, 1.3]}}}, "in_rev-vdW-DF2": {"apart": {"SiH3CH3*": "no bond to the slab", "SiH2CH3*": "Si to 1 Si", "H*": "H to 1 Si"}, "along_the_path": {"before": {"eV_against_the_top_on_the_structures_mesh": -0.03, "parting_Si5–H6_Å": 1.54, "bonded": "H to 1 Ni"}, "top": {"eV_against_the_top_on_the_structures_mesh": 0.0, "parting_Si5–H6_Å": 1.78, "bonded": "Si to 1 Ni; H to 1 Ni"}, "after": {"eV_against_the_top_on_the_structures_mesh": -0.12, "parting_Si5–H6_Å": 2.58, "bonded": "Si to 1 Ni; H to 1 Ni and 1 Si"}}, "at_the_top": {"bonds_to_the_slab_Å": {"Si5–Ni(s)": [2.41], "H6–Ni(s)": [1.54]}, "own_bonds_Å": {"C1–H2": 1.1, "C1–H3": 1.1, "C1–H4": 1.1, "C1–Si5": 1.88, "Si5–H6": 1.78, "Si5–H7": 1.5, "Si5–H8": 1.51}, "bader_charge_e": 0.03, "bader_charges_e": {"C1": -0.72, "H2": 0.01, "H3": 0.02, "H4": 0.02, "Si5": 2.36, "H6": -0.37, "H7": -0.65, "H8": -0.65}, "work_function_eV": {"clean": 4.92, "with_it": 4.59}, "d_band_centre_of_the_bonded_atoms_when_clean_eV": -2.02, "largest_move_of_a_slab_atom_Å": 0.22, "wavenumbers_cm-1": "32i 37 57 77 172 191 406 448 543 664 703 776 850 858 921 1234 1398 1399 1726 2053 2109 2933 3007 3020", "structure_Å": "C1 0.00 0.00 3.03; H2 0.88 -0.38 2.49; H3 0.30 0.24 4.06; H4 -0.75 -0.80 3.06; Si5 -0.68 1.55 2.21; H6 -2.12 0.98 1.34; H7 -1.62 2.24 3.16; H8 0.44 2.54 2.01; Ni(s) -1.48 1.21 -0.04"}}, "notes": ["SiH3CH3* is taken as it lands from the gas, with no full bond from its Si to the slab. A form with one may be much lower, and may be the one in which it lands on another face.", "In RPBE the reactant lies above the free molecule at this structure, so that method's rates here mean little."], "run_times": ["a search for a fragment's poses with the learned potential PET-MAD (98 atoms): 425 s on 16 vCPUs (AMD EPYC).", "a search for a step's saddles with the learned potential PET-MAD (98 atoms): 2,293 s on 16 vCPUs (AMD EPYC).", "rev-vdW-DF2 search for a saddle and its ends in our DFT code, with the learned potential PET-MAD choosing the steps, 2 runs (98 atoms): 601 to 1,242 s each on 16 vCPUs (AMD EPYC).", "rev-vdW-DF2 relaxation of a slab in our DFT code (90 atoms): 40 s on 16 vCPUs (AMD EPYC).", "rev-vdW-DF2 single point on a slab in our DFT code, with a search for lower electronic states, 3 runs (90 to 98 atoms): 27 to 473 s each on 16 vCPUs (AMD EPYC).", "r²SCAN+rVV10 single point on a slab in our DFT code, with a search for lower electronic states, 2 runs (90 to 98 atoms): 126 to 177 s each on 16 vCPUs (AMD EPYC).", "optB88-vdW single point on a slab in our DFT code, with a search for lower electronic states, 2 runs (90 to 98 atoms): 44 to 62 s each on 16 vCPUs (AMD EPYC).", "RPBE single point on a slab in our DFT code, with a search for lower electronic states, 2 runs (90 to 98 atoms): 29 to 50 s each on 16 vCPUs (AMD EPYC).", "searches for saddles and their ends with a learned potential, and not DFT (98 atoms): 21 s on one shared H100.", "rev-vdW-DF2 force constants of an adsorbate by finite differences in our DFT code, 2 runs (98 atoms): 292 to 428 s each on 16 vCPUs (AMD EPYC)."]}